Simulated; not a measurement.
{"formula": "ZnMn4F10", "space_group": "R-3m", "property": "magnetic ordering temperature, exchange couplings and magnons", "method": {"name": "r²SCAN+U (U = 1.7 eV on Mn) fit to collinear orders' energies, with a classical Monte Carlo", "program": "The DFT code and UppASD 6.0.2", "known_error": "On oxides and fluorides with a U it was mostly too low, and came within a quarter of the measured ordering temperature for 7 of 9 in our first test but only 1 of 11 in a second, where it gave 0.1 to 2 times the measured one, and it was far too high for a ferromagnetic iodide."}, "notes": ["These values belong to the calculated collinear order, which may well not be the real one, and another order would have others.", "The couplings are from the energies of collinear orders, with the relaxed crystal held. 12 runs were made, in cells of up to 30 atoms. The k-meshes have 40 to 64 points.", "The model leaves out anisotropy, which can hold a collinear order against a small gain.", "The Curie–Weiss temperature is much rougher than an ordering temperature, and can have the wrong sign where couplings compete.", "A coupling's neighbours are the number of such pairs that an atom of its first site has, on average.", "With the same couplings, quantum spins S would have mean-field and Curie–Weiss temperatures (S + 1)/S times as large as these classical ones.", "With a U the couplings and magnons may still be too strong. Classical spins order too low, which can hide that in the temperature.", "An element's sites are numbered as they come in the structure.", "The remaining notes are on the crystal's structure and ground state.", "In our tests on five chlorides and bromides, the gap in r²SCAN with a U was up to 1.5 eV too narrow. We have tested no fluoride, whose gap may be several eV too narrow.", "r²SCAN+U can choose the wrong magnetic order, or give one to a crystal that really has none."], "caution": "Some of these results are doubtful; see the notes after them.", "values": {"neel_temperature_K": null, "mean_field_temperature_K": null, "curie_weiss_temperature_K": -35, "model_keeps_the_order": false, "magnon_bandwidth_meV": null, "mean_spins_with_what_they_induce_μB": {"Mn1": 5.0, "Mn2": 5.0}, "chief_couplings": [{"pair": "Mn1–Mn1", "distance_Å": 3.64, "neighbours": 6, "spins": "67% opposed", "J_meV": -0.79}, {"pair": "Mn1–Mn1", "distance_Å": 3.67, "neighbours": 3, "spins": "67% opposed", "J_meV": -0.84}, {"pair": "Mn1–Mn1", "distance_Å": 5.17, "neighbours": 3, "spins": "parallel", "J_meV": -0.16}, {"pair": "Mn2–Mn2", "distance_Å": 3.64, "neighbours": 6, "spins": "67% opposed", "J_meV": -0.72}, {"pair": "Mn1–Mn2", "distance_Å": 3.67, "neighbours": 3, "spins": "67% opposed", "J_meV": -0.85}, {"pair": "Mn1–Mn2", "distance_Å": 5.17, "neighbours": 3, "spins": "parallel", "J_meV": -0.17}]}, "structure": {"cell": {"a": 3.644, "c": 44.204}, "sites": [["Zn", "3a", 0, 0, 0], ["Mn", "6c", 0, 0, 0.2006], ["Mn", "6c", 0, 0, 0.398], ["F", "6c", 0, 0, 0.0475], ["F", "6c", 0, 0, 0.1497], ["F", "6c", 0, 0, 0.2516], ["F", "6c", 0, 0, 0.3484], ["F", "6c", 0, 0, 0.449]], "relaxed_in": "r²SCAN+U (U = 1.7 eV on Mn)", "starting_structure": "a calculated one from the Alexandria database"}, "ground_state": {"method": "r²SCAN+U", "program": "dft", "energy_above_hull_meV_per_atom": 50, "magnetic_order": "antiferromagnetic"}, "notes_on_the_results": {"notes": ["They are fitted to E = −Σ J e·e over pairs of unit vectors, so a positive J favours parallel spins. There are 7 couplings, out to 6.1 Å, which take in those of longer bonds. Of the couplings, 1 is too small to tell from none, and taken as none. The model lacks a coupling between spins two steps apart along a row of neighbours, at 7.3 Å, which no order in a merely doubled cell can show. The fit misses the energies by 0.02 meV per spin, where those energies span 5.5 meV per spin.", "All of one atom's couplings add up to: Mn1 +2.29, Mn2 +1.79 meV. In such a sum each counts as positive where it favours this order. In the model, parallel spins lie 5.6 meV per spin above this order, with the structure held.", "Cooled in UppASD, the model ends in a spiral or canted state, 0.26 meV per spin below this order. That gain is 20.4% of the cooled state's energy. In that state the Mn1–Mn1 pairs at 3.64 Å that are parallel in this order have a mean cosine of −0.10, and the Mn1–Mn2 pairs at 3.67 Å that are opposed in this order have a mean cosine of −0.45.", "In a classical Monte Carlo (UppASD) the cooled state orders at 2.7 K, against 10 K in mean field. Since that state isn't the collinear order that was calculated, neither of its temperatures is given as a value. In one direction its order has next to no stiffness, since its layers or chains are hardly coupled or since couplings cancel, and a lone layer or chain of such spins never quite orders. So the Monte Carlo's figure is only an estimate: the temperature at which the order spreads across the finite sample that was simulated, or across one of its layers. Whether and where the real crystal orders would depend on its anisotropy and on quantum fluctuations, which are left out.", "The remaining notes are on the crystal's structure and ground state.", "In rougher runs, whose k-points may differ, another magnetic order lies only 2.5 meV per Mn above the one that is given, and has a gap in r²SCAN+U that is about 0.4 eV narrower."]}, "run_times": {"this_property": ["r²SCAN+U single point, 7 runs (30 atoms, 40 k-points, spin-polarised): 9 to 17 s each on 16 vCPUs (AMD EPYC), summing to 80 s.", "r²SCAN+U single point, 5 runs (15 atoms, 64 k-points, spin-polarised): 11 to 19 s each on 4 vCPUs (AMD EPYC), summing to 76 s.", "UppASD, classical Heisenberg Monte Carlo temperature scan with the model's ground state (8 spins and 60 couplings per cell, supercells of some thousands of spins): 25 s on 16 vCPUs (Intel Xeon).", "Together these used 33 vCPU-minutes."]}}